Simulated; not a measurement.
{"formula": "CrRhSnO6", "space_group": "P4_2nm", "property": "relaxed structure and formation energy", "method": {"name": "r²SCAN+U (U = 1 eV on Cr)", "program": "dft", "known_error": "On oxides and halides with a U in our tests, it missed measured formation enthalpies by 0.03 eV per atom and volumes by 1% on average. Its competing phases and elements may have used one too. Put on one zero, their energies agreed within 0.13 meV per atom in nine of ten, but about one magnetic run in fifty ended in another state."}, "notes": ["A learned potential took the relaxation's first steps, and DFT finished it. No distortion of lower symmetry was looked for, except any that an order of spins or orbitals brings, so the crystal may be unstable against one.", "The values with spin–orbit coupling rest on a further run, with no atom moved and the spins started along c. All the others leave it out.", "The hull is built from a list of measured and predicted phases of these elements, in the same method. Most of those were relaxed by a learned potential and then loosely by DFT, which in a few left the potential's cell as it was.", "The energies of the metals with a U, and of O₂, F₂ and Cl₂, each have a shift that is fitted to measured formation enthalpies.", "A label such as O1 counts that element's sites, in the structure's order.", "Our list of phases has no other structure of this formula, so none was compared.", "The magnetic orders were compared without spin–orbit coupling, which is strong on Rh, and can change which is lowest.", "r²SCAN+U can choose the wrong magnetic order, or give one to a crystal that really has none."], "caution": "Some of these results are doubtful; see the notes after them.", "values": {"formation_energy_eV_per_atom": -1.634, "energy_above_hull_meV_per_atom": 67, "band_gap_eV": 0.0, "states_at_fermi_level_per_eV_per_atom": 0.06, "unenhanced_sommerfeld_coefficient_mJ_per_K2_per_mol_of_atoms": 0.13, "density_g_per_cm3": 6.36, "volume_Å3_per_atom": 10.72, "magnetic_order": "ferrimagnetic", "kind_of_order_is_decided_in_this_method": true, "net_moment_μB_per_formula_unit": 1.0, "formation_energy_with_spin_orbit_eV_per_atom": -1.633, "band_gap_with_spin_orbit_eV": 0.0, "states_at_fermi_level_with_spin_orbit_per_eV_per_atom": 0.06, "dimensions_of_bonding": 3, "is_polar": true, "nearest_neighbours_Å": {"Cr–O": 1.93, "Rh–O": 1.95, "Sn–O": 2.03}, "neighbours": {"Cr": "6 O (2 at 1.93, 2 at 1.94 and 2 at 1.95 Å) [CrO₆ octahedron, angles 76 to 101°]", "Rh": "6 O (2 at 1.95 and 4 at 1.98 Å) [RhO₆ octahedron, angles 74 to 102°]", "Sn": "6 O (2 at 2.03, 2 at 2.05 and 2 at 2.06 Å) [SnO₆ octahedron, angles 77 to 102°]", "O1": "1 Cr at 1.94 Å, 1 Rh at 1.98 Å and 1 Sn at 2.03 Å", "O2": "1 Cr at 1.93 Å, 1 Rh at 1.98 Å and 1 Sn at 2.06 Å", "O3": "1 Rh at 1.95 Å, 1 Cr at 1.95 Å and 1 Sn at 2.05 Å"}, "shortest_distances_of_other_pairs_Å": {"Cr–Sn": 3.08, "Rh–Sn": 3.09, "Cr–Rh": 3.11}, "lowest_mixture_of_other_formulas": [{"formula": "CrRhO4", "space_group": "P2_1/c", "share_of_atoms": 0.667, "formation_energy_eV_per_atom": -1.567, "structure_is_from": "OQMD"}, {"formula": "SnO2", "space_group": "P4_2/mnm", "share_of_atoms": 0.333, "formation_energy_eV_per_atom": -1.968, "structure_is_from": "the Materials Project"}], "energy_above_that_mixture_meV_per_atom": 67}, "structure": {"cell": {"a": 4.561, "c": 9.278}, "sites": [["Cr", "2a", 0, 0, 0], ["Rh", "2a", 0, 0, 0.335], ["Sn", "2a", 0, 0, 0.6681], ["O", "4c", 0.1853, 0.1853, 0.1645], ["O", "4c", 0.2015, 0.2015, 0.4964], ["O", "4c", 0.1981, 0.1981, 0.8411]], "relaxed_in": "r²SCAN+U (U = 1 eV on Cr)", "before_relaxation": {"source": "a calculated one from the Alexandria database", "space_group": "P4_2nm", "cell": {"a": 4.645, "c": 9.442}, "sites": [["Cr", "2a", 0, 0, 0], ["Rh", "2a", 0, 0, 0.3346], ["Sn", "2a", 0, 0, 0.6683], ["O", "4c", 0.1852, 0.1852, 0.1662], ["O", "4c", 0.198, 0.198, 0.4958], ["O", "4c", 0.1989, 0.1989, 0.8397]]}}, "notes_on_the_results": {"notes": ["The states at the Fermi level are averaged over about 0.1 eV. Its bands overlap so little that this average may be what gives it most of them, so they and the Sommerfeld coefficient are only rough.", "Through its 6 O, Cr shares edges with 1 Rh and 1 Sn, and corners with 4 Rh and 4 Sn. Through its 6 O, Rh shares edges with 1 Cr and 1 Sn, and corners with 4 Cr and 4 Sn. Through its 6 O, Sn shares edges with 1 Cr and 1 Rh, and corners with 4 Cr and 4 Rh.", "The formation energy is relative to Cr's fitted energy, fcc Rh, grey Sn and O₂'s fitted energy.", "Occupations of the d shells' natural orbitals, out of 1 for each spin, with U = 1 eV on Cr: Cr, majority 0.97, 0.92, 0.71, 0.36, 0.35 and minority 0.28, 0.27, 0.14, 0.13, 0.08.", "The electrons with a U may settle in several states, and this is the lowest that a search found in this cell.", "Any gap is under 0.05 eV, as the valence and conduction bands touch or nearly do.", "With spin–orbit coupling it has no gap, as the valence and conduction bands, of both spins together, touch. Without it there is none, as they touch.", "The crystal comes out as a metal with its U, which suits insulators: a U favours moments, and an order of charges or orbitals that would open a gap can be missed."]}, "run_times": {"relaxation_and_ground_state": ["The learned potential PET-OMat, first guess at the structure, which DFT may not use (18 atoms): 8 s on 4 vCPUs (AMD EPYC).", "r²SCAN+U single point, 23 runs: from 14 s (18 atoms, 32 k-points, spin-polarised, light settings) to 47 s (18 atoms, 75 k-points, spin-polarised) on 4 vCPUs (AMD EPYC), summing to 10 min.", "r²SCAN+U single point, 13 runs (spin-polarised): from 15 s (36 atoms, 75 k-points, light settings) to 92 s (36 atoms, 256 k-points) on 16 vCPUs (AMD EPYC), summing to 7.1 min.", "r²SCAN+U search for the lowest filling of the orbitals, 2 runs (18 atoms, 16 k-points, spin-polarised, light settings): 12 to 56 s each on 4 vCPUs (AMD EPYC).", "r²SCAN+U relaxation, 4 runs (spin-polarised): from 17 s (18 atoms, 100 k-points, 6 steps) to 1.9 min (36 atoms, 108 k-points, 6 steps) on 16 vCPUs (AMD EPYC), summing to 3.9 min.", "r²SCAN+U single point (18 atoms, 100 k-points, spin-polarised, light settings): 82 s on 4 vCPUs (AMD EPYC).", "r²SCAN+U single point with band energies, 4 runs (18 atoms, 486 k-points, spin-polarised): from 29 s (bands at 6 k-points) to 78 s (bands at 366 k-points) on 16 vCPUs (AMD EPYC), summing to 3.0 min.", "r²SCAN+U single point with density of states (18 atoms, 128 k-points, 1,024-point k-mesh for the density of states, spin-polarised): 55 s on 16 vCPUs (AMD EPYC).", "r²SCAN+U+SOC single point with density of states (18 atoms, 128 k-points, 1,024-point k-mesh for the density of states): 3.2 min on 16 vCPUs (AMD EPYC).", "r²SCAN+U+SOC single point with band energies (18 atoms, 128 k-points, bands at 20 k-points): 85 s on 16 vCPUs (AMD EPYC).", "Together these used 6.1 vCPU-hours."]}}